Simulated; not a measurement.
{"formula": "CaLa5Te6", "space_group": "C2/m", "property": "surface energy and work function", "of": {"face": "(0 0 1)", "termination": "half a plane of CaLa2, with 3 Te at 1.83 Å beneath it as cut"}, "method": {"name": "r²SCAN+rVV10 on a slab", "program": "dft", "known_error": "In our r²SCAN tests, work functions were 0.2 eV too low on average and up to 0.7 (37 faces of 16 crystals), and five elements' mean surface energies within 21% of measurement; compounds' are untested."}, "notes": ["The surface stress is rough: in our test on one face of a metal, it went from 0.8 to 1.9 N/m with the mesh and the thickness.", "The cut leaves half of one plane on each side, and a face that ends in a whole plane can have very different values.", "The slab is bare and stoichiometric. A learned potential (PET-OMat) chose its cut and starting positions, from which r²SCAN+rVV10 relaxed it. A reconstruction may have been missed, and no other thickness was tried.", "The values leave out spin–orbit coupling."], "structure": {"cell": {"a": 7.899, "b": 13.649, "c": 7.884, "beta": 109.42}, "sites": [["Ca", "2a", 0, 0, 0], ["La", "2d", 0, 0.5, 0.5], ["La", "4g", 0, 0.3339, 0], ["La", "4h", 0, 0.1692, 0.5], ["Te", "4i", 0.2433, 0, 0.7531], ["Te", "8j", 0.2442, 0.1628, 0.2449]], "relaxed_in": "r²SCAN+rVV10", "starting_structure": "a calculated one from the Alexandria database", "slab": {"atoms": 48, "thickness_A": 14.9, "surface_cell": {"a": 7.88, "b": 13.67, "gamma": 90.1}}}, "values": {"surface_energy_J_per_m2": 1.08, "work_function_eV": 2.47, "tensile_surface_stress_averaged_over_directions_N_per_m": 0.1, "outer_atoms_move_out_from_slab_middle_A": {"La": -0.48, "Ca": -0.39}}, "ground_state": {"method": "r²SCAN+rVV10", "program": "dft", "energy_above_hull_meV_per_atom": 17, "magnetic_order": "none"}, "notes_on_the_results": {"notes": ["The cut breaks 11.1 La–Te (3.23 Å) and 5.6 Ca–Te (3.15 to 3.16 Å) bonds per nm², for the two new faces together.", "Another cut of this face gives 1.14 J/m², as the mean of its two sides."]}, "run_times": {"this_property": ["The learned potential PET-OMat, first guess at the structure, which DFT may not use (12 atoms): 8 s on 4 vCPUs (AMD EPYC).", "The learned potential PET-OMat, screening and relaxations of candidate slabs, 3 runs (at most 112 atoms): from 37 s (1 face) to 4.7 min (17 faces) on 16 vCPUs (AMD EPYC), summing to 6.2 min.", "r²SCAN+rVV10 relaxation in a fixed cell, 4 runs (cell with vacuum): from 39 s (24 atoms, 25 k-points, 6 steps) to 3.1 min (48 atoms, 12 k-points, 5 steps) on 16 vCPUs, summing to 7.4 min.", "r²SCAN+rVV10 single point, 8 runs: from 32 s (24 atoms, 49 k-points, cell with vacuum) to 5.9 min (48 atoms, 28 k-points, cell with vacuum) on 16 vCPUs, summing to 18 min.", "Together these used 8.6 vCPU-hours.", "These runs were for 4 cuts of its faces together."]}}